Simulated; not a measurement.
{"formula": "RbZnBe3F9", "space_group": "P-6c2", "property": "electric field gradients and quadrupole couplings", "method": {"name": "r²SCAN", "program": "dft", "known_error": "In our tests on 74 crystals, 83 quadrupole couplings of various elements lay typically 10% from the measured ones, and within 25% four times in five, though small ones can be far off."}, "notes": ["The gradients are for atoms at rest. Vzz is the tensor's principal value of largest size. A coupling is the size of eQVzz/h, for the isotope's tabulated quadrupole moment Q (Stone, IAEA, INDC(NDS)-0833, 2021). A site's number counts its element's sites in the structure's order.", "The remaining notes are on the crystal's structure and ground state.", "The gap of a halide in r²SCAN is typically 25 to 35% too narrow, by our tests."], "values": {"sites": {"Rb": {"Vzz_1e21_V_per_m2": 5.2, "asymmetry": 0.0, "isotope": "87Rb", "quadrupole_coupling_size_MHz": 16.8, "highest_NQR_line_MHz": 8.39}, "Zn": {"Vzz_1e21_V_per_m2": -0.34, "asymmetry": 0.0, "Vzz_axis": "along c", "isotope": "67Zn", "quadrupole_coupling_size_MHz": 1.01, "highest_NQR_line_MHz": 0.303}, "Be": {"Vzz_1e21_V_per_m2": 0.22, "asymmetry": 0.67, "isotope": "9Be", "quadrupole_coupling_size_MHz": 0.287, "highest_NQR_line_MHz": 0.154}, "F1": {"Vzz_1e21_V_per_m2": 8.76, "asymmetry": 0.38}, "F2": {"Vzz_1e21_V_per_m2": 8.61, "asymmetry": 0.38}}}, "structure": {"cell": {"a": 6.675, "c": 9.674}, "sites": [["Rb", "2a", 0, 0, 0], ["Zn", "2c", "1/3", "2/3", 0], ["Be", "6k", 0.4561, 0.0559, 0.25], ["F", "6k", 0.4249, 0.2766, 0.25], ["F", "12l", 0.0817, 0.4213, 0.1192]], "relaxed_in": "r²SCAN", "starting_structure": "a calculated one from the Materials Project"}, "ground_state": {"method": "r²SCAN", "program": "dft", "energy_above_hull_meV_per_atom": 0, "magnetic_order": "none"}, "run_times": {"this_property": ["r²SCAN single point with electric field gradients (28 atoms, 144 k-points): 27 s on 4 vCPUs (AMD EPYC)."]}}